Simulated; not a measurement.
{"formula": "RbLaPdO3", "space_group": "C2/m", "property": "orbital make-up of the electronic states", "method": {"name": "r²SCAN, with Löwdin's projections of the states", "program": "our DFT code", "known_error": "In our tests on 61 crystals, our DFT code and VASP agreed within 0.05 eV on a centre and 1 point on a share nine times in ten, but another choice of orbitals often changes a share by 10 to 60% of itself, and typically moves a centre by 0.1 eV, or by 0.3 for an early metal's d and 0.7 for a metal's p."}, "notes": ["Our DFT code projects the states on free atoms' orbitals, made orthogonal by Löwdin's method, and our own script averages over energy, so counts and shares are approximate.", "A shell's centre is the mean energy of the middle 80% of its filled states, over all its element's atoms, and its marks are the means around their 10% and 90% points. Its count includes its share of the bonds, so a formally empty shell has one too.", "What a shell has below the lowest energy that is counted, as in the 2s bands of N, O and F, is left out, so its count can be short.", "Energies are from the valence-band top, and states are counted down to −12 eV, or −17 for Rb 4p. A shell may have gaps between its marks, so its centre is a mean and needn't be a level. Weight in a distant band can pull a mark far out, and the centre too.", "The shares of the highest filled and the lowest empty state are means over any states that are degenerate with them. Those within 0.3 eV can differ, since a flatter band nearby can outweigh that state.", "The rest of the states lies in shells that aren't named, such as most elements' outer s, or in no orbital, as between the atoms. Most metals' empty p shells aren't projected on, so their neighbours' counts and shares take in part of that weight.", "The d shell of La is wide enough to take in part of the neighbours' states, so its weight in the filled states can be too high.", "The f shell of La is empty in the free atom, so its count is mixed in from other states, and its weight in the filled states depends much on the projection.", "These states are calculated without spin–orbit coupling, which would split Rb 4p."], "caution": "The crystal's structure or ground state is in some doubt; see the notes after the results.", "values": {"filled_shells": {"Rb 4p": {"electrons_per_atom": 5.9, "centre_eV": -10.69, "lower_mark_eV": -11.0, "upper_mark_eV": -10.5}, "La 5d": {"electrons_per_atom": 1.2, "centre_eV": -3.15, "lower_mark_eV": -5.0, "upper_mark_eV": -1.1}, "La 4f": {"electrons_per_atom": 0.2, "centre_eV": -2.09, "lower_mark_eV": -4.2, "upper_mark_eV": -0.6}, "Pd 4d": {"electrons_per_atom": 8.5, "centre_eV": -2.54, "lower_mark_eV": -5.0, "upper_mark_eV": -0.6}, "O 2p": {"electrons_per_atom": 4.9, "centre_eV": -2.77, "lower_mark_eV": -5.0, "upper_mark_eV": -0.8}}, "shares_within_0.3_eV_of_the_valence_band_top_percent": {"O 2p": 49, "Pd 4d": 46, "La 5d": 2, "the rest": 3}, "shares_within_0.3_eV_of_the_conduction_band_bottom_percent": {"Pd 4d": 54, "O 2p": 25, "La 5d": 2, "La 4f": 1, "the rest": 17}, "shares_of_the_highest_filled_state_percent": {"O 2p": 50, "Pd 4d": 45, "La 5d": 2, "the rest": 4}, "shares_of_the_lowest_empty_state_percent": {"Pd 4d": 57, "O 2p": 20, "La 4f": 2, "La 5d": 2, "the rest": 19}}, "structure": {"cell": {"a": 13.509, "b": 3.997, "c": 7.804, "beta": 105.18}, "sites": [["Rb", "4i", 0.1398, 0, 0.0625], ["La", "4i", 0.1501, 0, 0.5797], ["Pd", "4i", 0.4921, 0, 0.7149], ["O", "4i", 0.0075, 0, 0.314], ["O", "4i", 0.3333, 0, 0.6296], ["O", "4i", 0.3519, 0, 0.2275]], "relaxed_in": "r²SCAN", "starting_structure": "a calculated one, made by putting other elements into a structure from the Materials Project or the Crystallography Open Database and relaxing it with the learned potential PET-OMat"}, "ground_state": {"method": "r²SCAN", "program": "our DFT code", "energy_above_hull_meV_per_atom": 0, "magnetic_order": "none"}, "notes_on_the_results": {"notes": ["The highest energy at which Rb 4p holds most of the states is −10.39 eV, and the next band begins 3.60 eV above that.", "The remaining notes are on the crystal's structure and ground state.", "In our tests on compounds of Rh, Ir, Pd, Pt or Au with oxygen or a halogen, so narrow a gap in r²SCAN was typically 45 to 65% narrower than HSE06's, which may itself be too wide."]}, "run_times": {"this_property": ["Our DFT code, r²SCAN single point with density of states (12 atoms, 256 k-points, 1,800-point k-mesh for the density of states): 25 s on 16 vCPUs (AMD EPYC)."]}}